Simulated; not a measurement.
{"formula": "C7H9AuN4S2", "space_group": "P-1", "property": "Bader charges", "method": {"name": "r²SCAN+rVV10, with Bader's analysis of the density", "program": "our DFT code", "known_error": "In our tests on over 100 crystals, our DFT code's and VASP's mean charges of an element differed by 0.01 e in the median, and by about 0.3 e at most, in perchlorates, where our DFT code's match a calculation with all the electrons."}, "notes": ["Sites are numbered by element in the order of the structure's list, and are given only where an element's atoms differ by 0.05 e or more.", "A Bader charge is not an oxidation state: in a salt it's usually smaller, and in an alloy it also counts how the atoms share the space.", "Our own script averages the atoms' charges, and gives any maximum of the density on a bond between two like atoms of a non-metal or metalloid to those atoms.", "The values leave out spin–orbit coupling.", "The remaining notes are on the crystal's structure and ground state.", "In a crystal of molecules, the gap in r²SCAN+rVV10 was typically 35 to 45% narrower than by G₀W₀ in our tests.", "With spin–orbit coupling a gap in r²SCAN+rVV10 is usually too narrow, so it needn't be nearer the real one than the gap without."], "structure": {"cell": {"a": 6.115, "b": 8.101, "c": 11.398, "alpha": 77.13, "beta": 82.03, "gamma": 88.93}, "sites": [["Au", "1a", 0, 0, 0], ["Au", "1d", 0.5, 0, 0], ["C", "2i", 0.039, 0.3569, 0.839], ["C", "2i", 0.0601, 0.8035, 0.4728], ["C", "2i", 0.1722, 0.279, 0.3264], ["C", "2i", 0.3253, 0.3189, 0.4822], ["C", "2i", 0.3725, 0.9983, 0.7483], ["C", "2i", 0.4574, 0.4092, 0.156], ["C", "2i", 0.4675, 0.3794, 0.3792], ["N", "2i", 0.0724, 0.4111, 0.734], ["N", "2i", 0.1425, 0.2572, 0.4469], ["N", "2i", 0.2349, 0.9285, 0.7155], ["N", "2i", 0.3683, 0.3533, 0.2836], ["H", "2i", 0.0183, 0.8954, 0.394], ["H", "2i", 0.0551, 0.2413, 0.2745], ["H", "2i", 0.1658, 0.86, 0.5229], ["H", "2i", 0.1421, 0.6969, 0.4422], ["H", "2i", 0.3346, 0.3136, 0.5765], ["H", "2i", 0.4604, 0.5475, 0.1316], ["H", "2i", 0.37, 0.5637, 0.6362], ["H", "2i", 0.3761, 0.6387, 0.8591], ["H", "2i", 0.3521, 0.3601, 0.1017], ["S", "2i", 0.0121, 0.7119, 0.0112], ["S", "2i", 0.4257, 0.904, 0.2094]], "relaxed_in": "r²SCAN+rVV10", "starting_structure": "a measured one from the Crystallography Open Database"}, "values": {"mean_charges_e": {"Au": 0.17, "C": 0.52, "N": -1.34, "H": 0.12, "S": 0.24}, "charges_of_unlike_sites_e": {"C1": 0.59, "C2": 0.29, "C3": 1.1, "C4": 0.39, "C5": 0.59, "C6": 0.31, "C7": 0.39, "H1": 0.1, "H2": 0.22, "H3": 0.09, "H4": 0.07, "H5": 0.16, "H6": 0.07, "H7": 0.18, "H8": 0.09, "H9": 0.08}, "mean_basin_volumes_Å3": {"Au": 26.7, "C": 10.2, "N": 16.3, "H": 5.9, "S": 26.8}}, "ground_state": {"method": "r²SCAN+rVV10", "program": "our DFT code", "energy_above_hull_meV_per_atom": 226, "magnetic_order": "none"}, "run_times": {"this_property": ["Our DFT code, r²SCAN+rVV10 single point with Bader charges (46 atoms, 72 k-points): 33 s on 16 vCPUs (AMD EPYC)."]}}